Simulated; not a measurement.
{"formula": "Sc2TiNi2", "space_group": "P4/mbm", "property": "Bader charges", "method": {"name": "r²SCAN, with Bader's analysis of the density", "program": "our DFT code", "known_error": "In our tests on over 100 crystals, our DFT code's and VASP's mean charges of an element differed by 0.01 e in the median, and by about 0.3 e at most, in perchlorates, where our DFT code's match a calculation with all the electrons."}, "notes": ["A Bader charge is not an oxidation state: in a salt it's usually smaller, and in an alloy it also counts how the atoms share the space.", "Our own script averages the atoms' charges, and gives any maximum of the density on a bond between two like atoms of a non-metal or metalloid to those atoms.", "Electrons between the atoms, as in an electride, count as an atom's unless the density has a maximum there."], "structure": {"cell": {"a": 6.257, "c": 4.259}, "sites": [["Sc", "4g", 0.1743, 0.6743, 0], ["Ti", "2b", 0, 0, 0.5], ["Ni", "4h", 0.3681, 0.8681, 0.5]], "relaxed_in": "r²SCAN", "starting_structure": "a calculated one from the Alexandria database"}, "values": {"mean_charges_e": {"Sc": 1.44, "Ti": 0.6, "Ni": -1.75}, "mean_basin_volumes_Å3": {"Sc": 11.9, "Ti": 16.1, "Ni": 21.8}}, "ground_state": {"method": "r²SCAN", "program": "our DFT code", "energy_above_hull_meV_per_atom": 76, "magnetic_order": "none"}, "run_times": {"this_property": ["Our DFT code, r²SCAN single point with Bader charges (10 atoms, 512 k-points): 33 s on 4 vCPUs (AMD EPYC)."]}}